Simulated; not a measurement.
{"formula": "Ge3Te2Se", "space_group": "P3m1", "property": "Seebeck coefficient against doping and temperature", "of": {"carriers": "electrons"}, "method": {"name": "Boltzmann equation at a constant relaxation time, on HSE06's bands with spin–orbit coupling, as our own script fitted them to its levels and r²SCAN's", "program": "The DFT code and BoltzTraP2 26.3.1", "known_error": "In our tests on 16 doped crystals with gaps under 1 eV in r²SCAN, it missed 66 measured coefficients by 20 μV/K in the median, and nine in ten by under 70. Our checks add no k-points between the lines that a note describes, so a value can occasionally be off by several times what they show, above all where many bands cross near an edge, as in a supercell."}, "notes": ["The undoped values hang on the gap, and the coefficient above all on the assumption that electrons and holes have the same relaxation time. At 300 K they hold only for a perfect crystal, since a real one's defects can outnumber so few carriers.", "Each mass is that of one parabolic band with as many electrons and the same conductivity or Seebeck coefficient. Those are of the electrons alone, and count the undoped crystal's own among them.", "The values without an axis are for grains of all orientations side by side.", "While one sign of carrier conducts, the coefficient depends on how the relaxation time changes with energy, and not on its length. The second set of values has scattering in proportion to the density of states, which in doped crystals missed measurements by more, nearly always falling short, and sometimes had the wrong sign.", "Doping only moves the Fermi level in the static crystal's bands, which is crude at 10²¹ per cm³. Phonon drag and polarons are left out, and whether the crystal can be so doped or so heated isn't calculated.", "The remaining notes are on the crystal's structure and ground state.", "Without spin–orbit coupling, a narrow gap in r²SCAN+rVV10 of a compound of Sb, Te, Hg or Tl can be too wide as well as too narrow.", "With spin–orbit coupling a gap in r²SCAN+rVV10 is usually too narrow, so it needn't be nearer the real one than the gap without."], "caution": "Some of these results are doubtful; see the notes after them.", "values": {"net_doping_per_cm3": [1e+18, 1e+19, 1e+20, 1e+21], "seebeck_coefficient_microvolt_per_K": {"300 K": [-422, null, -87, -58], "600 K": [-505, -337, -170, -108], "900 K": [-213, -394, -252, -147]}, "seebeck_coefficient_with_scattering_by_density_of_states_microvolt_per_K": {"300 K": [-373, null, null, 8], "600 K": [-440, null, null, 4], "900 K": [-189, -296, -139, -18]}, "seebeck_coefficient_by_axis_microvolt_per_K": {"a": {"300 K": [-436, -244, -99, -62], "600 K": [-507, -359, -190, -114], "900 K": [-123, -403, -274, -152]}, "c": {"300 K": [null, null, -76, -50], "600 K": [-502, -315, -147, -96], "900 K": [-373, -383, -221, -136]}}, "conductivity_over_relaxation_time_1e18_per_ohm_m_s": {"300 K": [null, null, 14, 120], "600 K": [0.15, 1.4, 14, 110], "900 K": [0.52, 1.4, 13, 110]}, "conductivity_over_relaxation_time_by_axis_1e18_per_ohm_m_s": {"a": {"300 K": [0.1, 1.0, 11, 120], "600 K": [0.11, 1.1, 11, 120], "900 K": [0.5, 1.2, 11, 110]}, "c": {"300 K": [null, null, 21, 110], "600 K": [0.23, 2.2, 19, 110], "900 K": [0.56, 1.9, 16, 110]}}, "undoped_seebeck_coefficient_microvolt_per_K": {"300 K": null, "600 K": -137, "900 K": -122}, "undoped_seebeck_coefficient_with_scattering_by_density_of_states_microvolt_per_K": {"300 K": null, "600 K": null, "900 K": null}, "undoped_seebeck_coefficient_by_axis_microvolt_per_K": {"a": {"300 K": 236, "600 K": 55, "900 K": -20}, "c": {"300 K": null, "600 K": -490, "900 K": -330}}, "undoped_conductivity_over_relaxation_time_1e18_per_ohm_m_s": {"300 K": null, "600 K": 0.041, "900 K": 0.49}, "undoped_conductivity_over_relaxation_time_by_axis_1e18_per_ohm_m_s": {"a": {"300 K": 5.7e-05, "600 K": 0.04, "900 K": 0.49}, "c": {"300 K": null, "600 K": 0.044, "900 K": 0.48}}, "undoped_carriers_of_each_sign_per_cm3": {"300 K": 230000000000000.0, "600 K": 1.7e+17, "900 K": 2.2e+18}, "fermi_level_above_the_conduction_band_bottom_eV": {"300 K": [-0.06, 0.0, 0.12, 0.38], "600 K": [-0.18, -0.06, 0.09, 0.35], "900 K": [-0.26, -0.16, 0.04, 0.32]}, "conductivity_mass_in_electron_masses": {"300 K": [null, null, 0.2, 0.24], "600 K": [0.2, 0.2, 0.21, 0.25], "900 K": [0.21, 0.21, 0.22, 0.26]}, "seebeck_mass_in_electron_masses": {"300 K": [null, null, 0.66, 2.0], "600 K": [0.67, 0.68, 0.79, 2.0], "900 K": [0.93, 0.94, 1.1, 2.0]}, "highest_power_factor_over_relaxation_time_1e10_W_per_m_K2_s": {"300 K": null, "600 K": 130, "900 K": 230}, "doping_at_that_power_factor_per_cm3": {"300 K": null, "600 K": 1e+21, "900 K": 1e+21}, "seebeck_coefficient_at_that_power_factor_microvolt_per_K": {"300 K": null, "600 K": -108, "900 K": -147}, "with_a_coefficient_of_at_least_100_microvolt_per_K": {"highest_power_factor_over_relaxation_time_1e10_W_per_m_K2_s": {"300 K": null}, "doping_at_that_power_factor_per_cm3": {"300 K": null}, "seebeck_coefficient_at_that_power_factor_microvolt_per_K": {"300 K": null}}, "gap_of_these_bands_eV": 0.57}, "structure": {"cell": {"a": 4.093, "c": 10.596}, "sites": [["Ge", "1a", 0, 0, 0], ["Ge", "1b", "1/3", "2/3", 0.309], ["Ge", "1c", "2/3", "1/3", 0.6558], ["Te", "1a", 0, 0, 0.4506], ["Te", "1b", "1/3", "2/3", 0.797], ["Se", "1c", "2/3", "1/3", 0.1179]], "relaxed_in": "r²SCAN+rVV10", "starting_structure": "a calculated one from the Open Quantum Materials Database"}, "ground_state": {"method": "r²SCAN+rVV10", "program": "dft", "energy_above_hull_meV_per_atom": 45, "magnetic_order": "none"}, "notes_on_the_results": {"notes": ["The bands are r²SCAN's, corrected by a fit to HSE06's own levels at 53 k-points. Near the edges the fit misses a point that is left out of it by about 7 meV, on average.", "The bands have a gap of 0.57 eV, against a gap of 0.44 eV in r²SCAN with spin–orbit coupling. HSE06 was made self-consistent on a thin k-mesh, which can widen a narrow gap by about 0.05 eV.", "Within 0.3 eV of their bottom, the conduction bands have minima at L (3 valleys) and at a point near k = (0.03, 0.03, 0.5) (6 valleys, with one spin, 0.29 eV higher). Here k is in the reciprocal axes of the conventional cell. Valleys with a barrier of under 15 meV between them count as one. Where the coupling parts the spins, a valley that is named for a point may lie beside it. Where two bands cross, the interpolation can make the crossing look like a valley.", "The sums count the calculated bands' states within 1.2 eV of the band edges, with BoltzTraP2's limit on the Fermi function's argument (fd._FD_XMAX) set to 60. For the second set, our script finds the mean squared velocity at each energy in bins of 0.005 meV, on up to eight randomly shifted k-meshes.", "BoltzTraP2 interpolated the bands from 1,904 k-points that symmetry leaves distinct, and misses further points near the edges by about 3 meV. The crystal's lattice planes lie up to 10.6 Å apart, so each k-point near a band edge was put on a line of 12 across the zone, at right angles to those planes. As a check, the sums were repeated with lines of half as many, and with a Fourier series that is smoother from one line to the next, each time with other random shifts. That changes the given tables of Seebeck coefficients and conductivities by 5% or less, with a coefficient's size taken as at least 86 μV/K and at most 500. Any that it changes by over 5%, or doesn't give, is null, as is an axis's coefficient wherever its conductivity is. So is any mass or power factor that rests on one, or itself changes by over 10%, or whose best doping isn't settled.", "The undoped crystal's own electrons and holes change the coefficient by 10 μV/K or more up to 10¹⁸ per cm³ at 600 K and up to 10¹⁹ at 900 K, and the second set's often at heavier doping and lower temperature too. Those values hang on the gap, and on giving electrons and holes the same relaxation time.", "The highest power factor is sought among the dopings of 10¹⁷ to 10²¹ per cm³ that give the coefficient the carriers' own sign, and leave the Fermi level within 0.5 eV of the gap. At 600 and 900 K it is still rising at one of those limits.", "The remaining notes are on the crystal's structure and ground state.", "Learned potentials relaxed some other structures of this formula and put them higher, and DFT didn't calculate them, so one may still be lower."]}, "run_times": {"this_property": ["r²SCAN single point, 2 runs (6 atoms): 6 s (72 k-points) and 14 s (243 k-points) on 4 vCPUs (AMD EPYC).", "r²SCAN single point with band energies, 4 runs (6 atoms, 144 k-points): from 12 s (bands at 15 k-points) to 25 s (bands at 124 k-points) on 4 vCPUs (AMD EPYC), summing to 71 s.", "r²SCAN+SOC single point with band energies, 16 runs (6 atoms, 144 k-points): from 18 s (bands at 44 k-points) to 64 s (bands at 139 k-points) on 16 vCPUs, summing to 10 min.", "r²SCAN+SOC single point with band energies, 2 runs (6 atoms, 144 k-points): 29 s (bands at 7 k-points) and 38 s (bands at 15 k-points) on 4 vCPUs (AMD EPYC).", "Gaussian-process model of a hybrid's correction to the bands, 4 runs: 5 to 7 s each on 4 vCPUs (AMD EPYC), summing to 25 s.", "HSE06+SOC single point with band energies, 3 runs (6 atoms, 36 k-points, light settings): from 1.9 min (bands at 14 k-points) to 4.1 min (bands at 18 k-points) on 16 vCPUs (AMD EPYC), summing to 9.6 min.", "BoltzTraP2, band interpolation and Boltzmann transport, 3 runs (6 atoms, 12 bands): from 46 s (1,904 irreducible k-points) to 75 s (1,772 irreducible k-points) on 4 vCPUs (Intel Xeon), summing to 3.3 min.", "BoltzTraP2, band interpolation and search for valleys (6 atoms, 12 bands, 659 irreducible k-points): 21 s on 4 vCPUs (Intel Xeon).", "Together these used 5.7 vCPU-hours."]}}